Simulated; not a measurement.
{"formula": "Ag8Zn2Sn", "space_group": "C2/m", "property": "Mössbauer parameters", "of": {"nucleus": "119Sn"}, "method": {"name": "r²SCAN", "program": "dft", "known_error": "In our tests its isomer shifts missed 27 measured ones by 0.12 mm/s on average, and its splittings were typically a quarter off, and too large for tin(II)."}, "notes": ["The parameters are for atoms at rest. Velocities are for the γ ray of 23.87 keV. The splitting has the sign of eQVzz, for the excited level's tabulated quadrupole moment Q of −132 mb (Stone, IAEA, INDC(NDS)-0833, 2021).", "The isomer shift is against CaSnO₃ or SnO₂, from the density at the nucleus by a straight line that is fitted to the measured shifts of 27 sites. How well it ranks similar crystals hasn't been tested.", "Spin–orbit coupling is left out, which can move the gradients at and beside Sn. In our tests it moved some heavy elements' by next to nothing, and Bi's in Bi₂Se₃ by over half.", "The remaining notes are on the crystal's structure and ground state.", "r²SCAN puts grey tin, the reference for Sn, about 0.1 eV per atom too far below white tin, the metal (against the real difference in Mehl et al., arXiv:2010.07168). So a metal's formation energy can be about 0.1 eV too high for each Sn atom, as our fit to measured intermetallics also finds, with a wide scatter. That changes its energy above the hull only where elemental Sn is a competing phase."], "values": {"sites": {"Sn": {"isomer_shift_mm_per_s": 2.01, "quadrupole_splitting_mm_per_s": -0.71, "Vzz_1e21_V_per_m2": 8.6, "asymmetry": 0.12, "Vzz_axis": "at 90° to its shortest bond (to Ag)"}}}, "structure": {"cell": {"a": 7.509, "b": 12.026, "c": 4.787, "beta": 113.21}, "sites": [["Ag", "4g", 0, 0.2307, 0], ["Ag", "4i", 0.4024, 0, 0.1865], ["Ag", "8j", 0.2064, 0.1199, 0.6161], ["Zn", "4h", 0, 0.3106, 0.5], ["Sn", "2a", 0, 0, 0]], "relaxed_in": "r²SCAN", "starting_structure": "a calculated one from the Alexandria database"}, "ground_state": {"method": "r²SCAN", "program": "dft", "energy_above_hull_meV_per_atom": 85, "magnetic_order": "none"}, "notes_on_the_results": {"notes": ["By Löwdin's projections, Sn's valence shell holds 1.66 s and 3.45 p electrons, of which the p orbital along the axis of Vzz holds 1.12 electrons, and the two across it 1.16 each on average. These counts move charge from anions to cations, so they compare only between sites with like neighbours, and to about 0.03 electron. In our tests an imbalance of under 0.2 electron followed the gradient poorly. In a few test crystals an s electron was worth about +3.6 mm/s of shift, and a p electron −0.4."]}, "run_times": {"this_property": ["r²SCAN single point with electric field gradients, 2 runs (11 atoms): 20 s (432 k-points) and 46 s (1,053 k-points) on 16 vCPUs (Intel Xeon).", "r²SCAN single point (11 atoms, 432 k-points): 32 s on 16 vCPUs (Intel Xeon).", "Together these used 26 vCPU-minutes."]}}